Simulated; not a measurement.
{"formula": "Tl2HgUCl6", "space_group": "P1", "property": "magnetic ground state among collinear orders", "method": {"name": "r²SCAN+U (U = 1 eV on uranium)", "program": "dft", "known_error": "On oxides and halides of Ce and uranium we have tested it on only two measured magnets, which are too few to give its error."}, "notes": ["The moments are spins alone, and a site's is that within a sphere whose radius is about 0.4 of its atom's shortest bond.", "The values with spin–orbit coupling rest on a further run, with no atom moved and the spins started along c. All the others leave it out. A small change in an actinide's spin doesn't show that the coupling matters little.", "The moments on uranium are the spins alone, without the orbital moment, which opposes the spin and is usually as large or larger. The real moments on uranium, and their order, may be quite different, or they may vanish.", "In our tests on UO₂, CeO₂ and CeF₃, the gap in r²SCAN+U was about 1 to 3 eV too narrow (against the measured gaps in Chen and Kaltsoyannis, J. Phys. Chem. C 126, 11426, 2022; Lukens et al., Chemical Science, 2023; and Itoh et al., Journal of Luminescence, 2009).", "With spin–orbit coupling a gap in r²SCAN+U is usually too narrow, so it needn't be nearer the real one than the gap without."], "caution": "Some of these results are doubtful; see the notes after them.", "values": {"magnetic_order": "ferromagnetic", "kind_of_order_is_decided_in_this_method": false, "net_moment_μB_per_formula_unit": 2.0, "magnetisation_T": 0.062, "site_moments_μB": {"U": 1.87}, "with_spin_orbit": {"sizes_of_spin_moments_μB": {"U": 1.76}, "net_spin_moment_μB_per_formula_unit": 1.9}, "without_it_on_the_same_k_points": {"sizes_of_spin_moments_μB": {"U": 1.87}, "net_spin_moment_μB_per_formula_unit": 2.0}}, "structure": {"cell": {"a": 7.297, "b": 7.462, "c": 8.415, "alpha": 67.25, "beta": 67.31, "gamma": 68.4}, "sites": [["Tl", "1a", 0, 0, 0], ["Tl", "1a", 0.4014, 0.4424, 0.5947], ["Hg", "1a", 0.155, 0.1486, 0.5293], ["U", "1a", 0.6363, 0.6237, 0.0425], ["Cl", "1a", 0.0224, 0.6496, 0.8674], ["Cl", "1a", 0.2489, 0.6192, 0.2315], ["Cl", "1a", 0.4995, 0.9697, 0.8246], ["Cl", "1a", 0.6268, 0.8039, 0.2601], ["Cl", "1a", 0.6657, 0.4213, 0.8351], ["Cl", "1a", 0.7586, 0.2801, 0.2729]], "relaxed_in": "r²SCAN+U (U = 1 eV on uranium)", "starting_structure": "a calculated one from the Alexandria database"}, "ground_state": {"method": "r²SCAN+U", "program": "dft", "energy_above_hull_meV_per_atom": 54}, "notes_on_the_results": {"notes": ["The crystal's relaxation moved far from the starting structure.", "The crystal's relaxation began in space group R3 with 10 atoms in the primitive cell, and didn't keep that symmetry.", "The magnetic order is undecided, since the lowest states are too close to rank with confidence. One of them has opposed spins and no net moment, and the values are for another. The spins lie 7.3 Å or more apart and hardly couple, so they would be paramagnetic at all but the lowest temperatures.", "This is the lowest state found from 18 collinear starts. With the two compared states relaxed and with the full k-points, the best other state, in which the share of U–U pairs that are opposed is none at 7.30 Å, none at 7.46 Å and all at 8.42 Å, lies within 0.1 meV per U of it.", "The electrons with a U may settle in several states, and this is the lowest that a search found in this cell. The orbitals with a U have less symmetry than the starting structure, and the atoms were free to follow. An order of f orbitals can distort a crystal far more here than it really does."]}}